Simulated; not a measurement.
{"formula": "VFe2Co", "space_group": "P4/mmm", "property": "relaxed structure and formation energy", "method": {"name": "r²SCAN", "program": "dft", "known_error": "On magnetic metals in our tests, it missed measured formation enthalpies by 0.08 eV per atom and volumes by 2% on average. Its competing phases and elements may have used any of our builds. Put on one zero, their energies agreed within 0.13 meV per atom in nine of ten, but about one magnetic run in fifty ended in another state."}, "notes": ["A learned potential took the relaxation's first steps, and DFT finished it. No distortion of lower symmetry was looked for, except any that an order of spins or orbitals brings, so the crystal may be unstable against one.", "The hull is built from a list of measured and predicted phases of these elements, in the same method. Most of those were relaxed by a learned potential and then loosely by DFT, which in a few left the potential's cell as it was.", "In our tests the cohesive energies of 22 transition metals missed by 0.4 eV per atom on average, and a compound carries its elements' errors in proportion.", "The states at the Fermi level are averaged over about 0.1 eV.", "The formation energy is relative to bcc V, ferromagnetic bcc Fe and ferromagnetic fcc Co (lower in r²SCAN than its usual form).", "Our list of phases has no other structure of this formula, so none was compared.", "r²SCAN puts the magnetic metals Cr, Fe and Co too low in energy beside many of their compounds, so one that has been made can seem unstable, most of all where that element is among its competing phases. In our tests, the formation energies of CoSb, Co₂P, Zr₂Co, HfCo₂, FeGe, FeSi and Cr₃Si lay about 0.1 to 0.2 eV per atom above measured ones, but those of Pt's alloys with Cr or Fe (CrPt₃, FePt, FePt₃ and Fe₃Pt) lay about as far below.", "r²SCAN can give a metal moments that are too large, or that the real one lacks, and can choose the wrong order."], "caution": "Some of these results are doubtful; see the notes after them.", "values": {"formation_energy_eV_per_atom": -0.089, "energy_above_hull_meV_per_atom": 82, "cohesive_energy_eV_per_atom": 4.77, "band_gap_eV": 0.0, "states_at_fermi_level_per_eV_per_atom": 0.94, "unenhanced_sommerfeld_coefficient_mJ_per_K2_per_mol_of_atoms": 2.21, "density_g_per_cm3": 7.68, "volume_Å3_per_atom": 11.98, "magnetic_order": "ferrimagnetic", "kind_of_order_is_decided_in_this_method": true, "net_moment_μB_per_formula_unit": 5.08, "dimensions_of_bonding": 3, "is_polar": false, "nearest_neighbours_Å": {"Fe–Co": 2.5, "V–Fe": 2.5}, "neighbours": {"V": "8 Fe at 2.50 Å, 4 Co at 2.86 Å and 2 V at 2.92 Å", "Fe": "4 V at 2.50 Å, 4 Co at 2.50 Å and 6 Fe (4 at 2.86 and 2 at 2.92 Å)", "Co": "8 Fe at 2.50 Å, 4 V at 2.86 Å and 2 Co at 2.92 Å"}, "lowest_mixture_of_other_formulas": [{"formula": "FeCo", "space_group": "Pm-3m", "share_of_atoms": 0.429, "formation_energy_eV_per_atom": -0.219, "structure_is_from": "the Materials Project"}, {"formula": "VFe2", "space_group": "I4/mmm", "share_of_atoms": 0.429, "formation_energy_eV_per_atom": -0.127, "structure_is_by_analogy": true}, {"formula": "V3Co", "space_group": "Pm-3n", "share_of_atoms": 0.143, "formation_energy_eV_per_atom": -0.16, "structure_is_from": "the Materials Project"}], "energy_above_that_mixture_meV_per_atom": 82}, "structure": {"cell": {"a": 4.049, "c": 2.924}, "sites": [["V", "1a", 0, 0, 0], ["Fe", "2e", 0, 0.5, 0.5], ["Co", "1c", 0.5, 0.5, 0]], "relaxed_in": "r²SCAN", "before_relaxation": {"source": "a calculated one from the Alexandria database", "space_group": "P4/mmm", "cell": {"a": 3.565, "c": 3.575}, "sites": [["V", "1a", 0, 0, 0], ["Fe", "2e", 0, 0.5, 0.5], ["Co", "1c", 0.5, 0.5, 0]]}}, "notes_on_the_results": {"notes": ["The crystal's relaxation moved far from the starting structure."]}, "run_times": {"relaxation_and_ground_state": ["The learned potential PET-OMat, first guess at the structure, which DFT may not use (4 atoms): 7 s on 4 vCPUs (Intel Xeon).", "r²SCAN single point, 2 runs (4 atoms, spin-polarised): 9 s (200 k-points) and 18 s (972 k-points, light settings) on 4 vCPUs (AMD EPYC).", "r²SCAN relaxation, 2 runs (4 atoms, spin-polarised): 12 s (784 k-points, 4 steps) and 38 s (810 k-points, 14 steps) on 4 vCPUs (AMD EPYC).", "r²SCAN relaxation, 3 runs (spin-polarised): from 14 s (8 atoms, 432 k-points, 4 steps) to 22 s (8 atoms, 8×8×8 k-mesh, 8 steps) on 16 vCPUs (AMD EPYC), summing to 54 s.", "r²SCAN single point, 19 runs (light settings): from 5 s (4 atoms, 882 k-points) to 26 s (8 atoms, 448 k-points, spin-polarised) on 4 vCPUs (AMD EPYC), summing to 3.7 min.", "r²SCAN single point, 2 runs (8 atoms, spin-polarised): 9 s (8×8×8 k-mesh, light settings) and 18 s (10×10×10 k-mesh) on 16 vCPUs (AMD EPYC).", "r²SCAN single point with band energies (4 atoms, 4,320 k-points, bands at 397 k-points, spin-polarised): 12 s on 16 vCPUs (AMD EPYC).", "Together these used 45 vCPU-minutes."]}}